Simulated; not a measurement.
{"formula": "YAc(AsO4)2", "space_group": "I-4", "property": "spin–orbit splittings at the band edges", "method": {"name": "r²SCAN with spin–orbit coupling", "program": "dft", "known_error": "In our tests on 11 semiconductors with no atom heavier than tellurium, r²SCAN's split-off energies were typically 5% under the measured ones (in Carrier and Wei, arXiv:cond-mat/0403409), while its gaps are usually too narrow, and its spin splittings have had only one test against measurement (Sakano et al., arXiv:1205.3005)."}, "notes": ["The bands, and so the gap, were made self-consistent with spin–orbit coupling, with no atom moved.", "The remaining notes are on the crystal's structure and ground state.", "The gap in r²SCAN is typically 20 to 30% too narrow, by our tests."], "structure": {"cell": {"a": 5.148, "c": 11.781}, "sites": [["Y", "2a", 0, 0, 0], ["Ac", "2c", 0, 0.5, 0.25], ["As", "2b", 0, 0, 0.5], ["As", "2d", 0, 0.5, 0.75], ["O", "8g", 0.1178, 0.2524, 0.8301], ["O", "8g", 0.1468, 0.7552, 0.4281]], "relaxed_in": "r²SCAN", "starting_structure": "a calculated one from the Alexandria database"}, "values": {"r²SCAN_gap_without_the_coupling_eV": 4.7, "r²SCAN_gap_with_the_coupling_eV": 4.63, "valence_top_at": "Γ", "conduction_bottom_at": "Γ", "valence_spin_splitting_meV": 0, "valence_spin_splitting_coefficient_α_eV_Å": "under 0.05", "conduction_spin_splitting_meV": 0, "conduction_spin_splitting_coefficient_α_eV_Å": "under 0.05"}, "ground_state": {"method": "r²SCAN", "program": "dft", "energy_above_hull_meV_per_atom": 56, "magnetic_order": "none"}, "notes_on_the_results": {"notes": ["Without the coupling, neither edge is a threefold level that lies clear of the other bands, so no split-off energy is given.", "Spins at the valence edge: the band's two branches lie within 1 meV of each other. Near Γ they have no splitting that is linear in k, or one with a coefficient under 0.05 eV Å. The fit gives about 0.005, which is too small to be resolved here.", "Spins at the conduction edge: the band's two branches lie within 1 meV of each other. Near Γ they have no splitting that is linear in k, or one with a coefficient under 0.05 eV Å."]}, "run_times": {"this_property": ["r²SCAN+SOC single point with band energies (12 atoms, 75 k-points, with a search for the band edges over many further k-points): 38 s on 16 vCPUs (AMD EPYC)."]}}